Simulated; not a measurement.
{"formula": "Eu2Zn2GeSi", "space_group": "P-6m2", "property": "relaxed structure and formation energy", "method": {"name": "r²SCAN", "program": "dft", "known_error": "On alloys and other crystals with few anions or none in our tests, it missed measured formation enthalpies by 0.05 eV per atom and volumes by 1.5% on average. Its competing phases and elements may have used any of our builds. Put on one zero, their energies agreed within 0.13 meV per atom in nine of ten, but about one magnetic run in fifty ended in another state."}, "notes": ["A learned potential took the relaxation's first steps, and DFT finished it. No distortion of lower symmetry was looked for, except any that an order of spins or orbitals brings, so the crystal may be unstable against one.", "The hull is built from a list of measured and predicted phases of these elements, in the same method. Most of those were relaxed by a learned potential and then loosely by DFT, which in a few left the potential's cell as it was.", "The states at the Fermi level are averaged over about 0.1 eV.", "A label such as Zn1 counts that element's sites, in the structure's order.", "Our list of phases has no other structure of this formula, so none was compared.", "r²SCAN puts Eu's filled 4f levels too high, which narrows the gap of a compound of divalent Eu or closes it, and its volume can be 5% too small.", "r²SCAN can choose the wrong magnetic order in a metal."], "structure": {"cell": {"a": 4.244, "c": 8.603}, "sites": [["Eu", "2g", 0, 0, 0.2482], ["Zn", "1c", "1/3", "2/3", 0], ["Zn", "1f", "2/3", "1/3", 0.5], ["Ge", "1d", "1/3", "2/3", 0.5], ["Si", "1e", "2/3", "1/3", 0]], "relaxed_in": "r²SCAN", "before_relaxation": {"source": "a calculated one from the Open Quantum Materials Database", "space_group": "P-6m2", "cell": {"a": 4.303, "c": 8.457}, "sites": [["Eu", "2g", 0, 0, 0.2499], ["Zn", "1c", "1/3", "2/3", 0], ["Zn", "1f", "2/3", "1/3", 0.5], ["Ge", "1d", "1/3", "2/3", 0.5], ["Si", "1e", "2/3", "1/3", 0]]}}, "values": {"formation_energy_eV_per_atom": -0.622, "energy_above_hull_meV_per_atom": 1, "cohesive_energy_eV_per_atom": 3.26, "band_gap_eV": 0.0, "states_at_fermi_level_per_eV_per_atom": 0.59, "unenhanced_sommerfeld_coefficient_mJ_per_K2_per_mol_of_atoms": 1.38, "density_g_per_cm3": 6.63, "volume_Å3_per_atom": 22.36, "magnetic_order": "ferromagnetic", "kind_of_order_is_decided_in_this_method": true, "net_moment_μB_per_formula_unit": 14.06, "dimensions_of_bonding": 3, "is_polar": false, "nearest_neighbours_Å": {"Zn–Ge": 2.45, "Zn–Si": 2.45, "Eu–Zn": 3.25}, "neighbours": {"Eu": "6 Zn (3 at 3.25 and 3 at 3.27 Å), 3 Si at 3.25 Å and 3 Ge at 3.27 Å", "Zn1": "3 Si at 2.45 Å and 6 Eu at 3.25 Å", "Zn2": "3 Ge at 2.45 Å and 6 Eu at 3.27 Å", "Ge": "3 Zn at 2.45 Å and 6 Eu at 3.27 Å", "Si": "3 Zn at 2.45 Å and 6 Eu at 3.25 Å"}, "lowest_mixture_of_other_formulas": [{"formula": "EuZnGe", "space_group": "P6_3/mmc", "share_of_atoms": 0.5, "formation_energy_eV_per_atom": -0.666, "structure_is_from": "the Materials Project"}, {"formula": "EuZnSi", "space_group": "P6_3/mmc", "share_of_atoms": 0.5, "formation_energy_eV_per_atom": -0.58, "structure_is_from": "the Materials Project"}], "energy_above_that_mixture_meV_per_atom": 1}, "notes_on_the_results": {"notes": ["The formation energy is relative to distorted bcc Eu (antiferromagnetic in r²SCAN), hcp Zn, diamond Ge and diamond Si."]}, "run_times": {"relaxation_and_ground_state": ["The learned potential PET-OMat, first guess at the structure, which DFT may not use (6 atoms): 7 s on 4 vCPUs (Intel Xeon).", "r²SCAN single point, 9 runs (spin-polarised): from 20 s (6 atoms, 81 k-points) to 74 s (6 atoms, 864 k-points) on 4 vCPUs (Intel Xeon), summing to 5.9 min.", "r²SCAN single point, 6 runs (12 atoms, spin-polarised): from 16 s (300 k-points, light settings) to 33 s (320 k-points) on 16 vCPUs (Intel Xeon), summing to 2.4 min.", "r²SCAN relaxation, 2 runs (spin-polarised): 32 s (6 atoms, 405 k-points, 6 steps) and 56 s (12 atoms, 320 k-points, 5 steps) on 16 vCPUs (Intel Xeon).", "r²SCAN single point with band energies (6 atoms, 864 k-points, bands at 158 k-points, spin-polarised): 29 s on 16 vCPUs (Intel Xeon).", "Together these used 93 vCPU-minutes."]}}